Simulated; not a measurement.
{"formula": "Ti5Nb", "space_group": "Cmmm", "property": "plasma frequency and Fermi velocity", "method": {"name": "r²SCAN", "program": "The DFT code and BoltzTraP2 26.3.1", "known_error": "In our tests on 28 metals, its plasma frequencies missed the measured ones by 13% in the median and were mostly too high, most of all in the magnets Fe and FeSn, at 1.7 and 2.6 times the measured."}, "notes": ["BoltzTraP2 interpolated the bands from 1173 irreducible k-points. The sums over the Fermi surface are at 300 K, without spin–orbit coupling. The plasma frequency is Drude's, unscreened. All electrons are taken to have one mean free path λ, which isn't calculated. Correlations that make electrons heavier are left out.", "These are the figures of the magnetic order that is given, and can change much with that order."], "caution": "The crystal's structure or ground state is in some doubt; see the notes after the results.", "values": {"plasma_frequency_eV": 2.7, "rms_fermi_velocity_1e5_m_per_s": 1.94, "resistivity_times_mean_free_path_1e-16_ohm_m2": 14.7, "lowest_plasma_frequency_eV": 2.41, "highest_plasma_frequency_eV": 3.16, "resistivity_times_mean_free_path_along_best_axis_1e-16_ohm_m2": 11.1, "resistivity_times_mean_free_path_along_worst_axis_1e-16_ohm_m2": 17.4}, "structure": {"cell": {"a": 4.631, "b": 13.7, "c": 3.349}, "sites": [["Ti", "2a", 0, 0, 0], ["Ti", "4i", 0, 0.3371, 0], ["Ti", "4j", 0, 0.169, 0.5], ["Nb", "2c", 0.5, 0, 0.5]], "relaxed_in": "r²SCAN", "starting_structure": "a calculated one from the Alexandria database"}, "ground_state": {"method": "r²SCAN", "program": "dft", "energy_above_hull_meV_per_atom": 70, "magnetic_order": "antiferromagnetic"}, "notes_on_the_results": {"notes": ["The plasma frequency is 3.16 eV along c, 2.47 along a and 2.41 along b, with a root mean square of 2.70. On their own k-mesh, these sums have 1.31 states per eV and atom at the Fermi level.", "The resistivity times λ is 11.1 × 10⁻¹⁶ Ω m² along c, 17.4 along a and 17.4 along b, with a harmonic mean of 14.7.", "The remaining notes are on the crystal's structure and ground state.", "Only some starts reach its moments, and DFT often gives such a metal moments that the real one lacks, so this one's may not be real.", "In its magnetic order, a distortion shifts atoms by up to 0.02 Å, which is averaged out in the structure that is given."]}, "run_times": {"this_property": ["r²SCAN single point with band energies, 8 runs (12 atoms, 480 k-points, spin-polarised): from 27 s (bands at 159 k-points) to 2.0 min (bands at 320 k-points) on 16 vCPUs, summing to 11 min.", "BoltzTraP2, band interpolation and Boltzmann transport, 4 runs (12 atoms): from 8 s (30 bands, 66 irreducible k-points) to 14 s (32 bands, 1,173 irreducible k-points) on 4 vCPUs (AMD EPYC), summing to 38 s.", "Together these used 3.0 vCPU-hours."]}}